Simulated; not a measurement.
{"formula": "IrI3", "space_group": "C2/m", "property": "Mössbauer parameters", "of": {"nucleus": "193Ir"}, "method": {"name": "r²SCAN+rVV10", "program": "dft", "known_error": "These runs use's own PAW data, which differ from the ground state's."}, "notes": ["Spin–orbit coupling is left out, which can move the gradients at and beside Ir and I. In our tests it moved some heavy elements' by next to nothing, and Bi's in Bi₂Se₃ by over half.", "The remaining notes are on the crystal's structure and ground state.", "In our tests on compounds of Rh, Ir, Pd, Pt or Au with oxygen or a halogen, the gap in r²SCAN+rVV10 was typically 30 to 50% narrower than HSE06's, which may itself be too wide."], "structure": {"cell": {"a": 6.824, "b": 11.822, "c": 6.833, "beta": 108.02}, "sites": [["Ir", "4g", 0, 0.1666, 0], ["I", "4i", 0.2184, 0, 0.232], ["I", "8j", 0.247, 0.3238, 0.2296]], "relaxed_in": "r²SCAN+rVV10", "starting_structure": "a calculated one from the Materials Project"}, "values": {"sites": {"Ir": {"isomer_shift_mm_per_s": -1.46, "quadrupole_splitting_mm_per_s": 0.62, "Vzz_1e21_V_per_m2": 4.04, "asymmetry": 0.05, "Vzz_axis": "at 55° to its shortest bond (to I)"}}}, "ground_state": {"method": "r²SCAN+rVV10", "program": "dft", "energy_above_hull_meV_per_atom": 0, "magnetic_order": "none"}, "notes_on_the_results": {"notes": ["The parameters are for atoms at rest. Velocities are for the γ ray of 73 keV. The splitting has the sign of eQVzz, for the ground level's tabulated quadrupole moment Q of +751 mb (Stone, IAEA, INDC(NDS)-0833, 2021).", "By Löwdin's projections in the DFT code, Ir's d orbitals hold 8.03 electrons, and dxy + dx²−y² − (dxz + dyz)/2 − dz² is +0.01, with z along the axis of Vzz. These counts move charge from anions to cations, so they compare only between sites with like neighbours, and to about 0.03 electron. A positive imbalance makes Vzz more positive, but uneven p orbitals, which aren't counted, often outweigh it.", "The isomer shift is against Ir metal, from the density at the nucleus by a straight line that is fitted to the measured shifts of 7 sites. So few sites make the known error itself unsure, and five of them are complex ions, which we calculated in salts of our own choice."]}, "run_times": {"this_property": ["r²SCAN+rVV10 single point with electric field gradients (8 atoms, 160 k-points): 16 s on 4 vCPUs (Intel Xeon).", "r²SCAN+rVV10 single point (8 atoms, 160 k-points): 78 s on 4 vCPUs (Intel Xeon).", "Together these used 6.3 vCPU-minutes."]}}